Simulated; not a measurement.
{"formula": "CaV2O6", "space_group": "C2/m", "property": "spin–orbit splittings at the band edges", "method": {"name": "r²SCAN with spin–orbit coupling", "program": "dft", "known_error": "In our tests on 11 semiconductors with no atom heavier than tellurium, r²SCAN's split-off energies were typically 5% under the measured ones (in Carrier and Wei, arXiv:cond-mat/0403409), while its gaps are usually too narrow, and its spin splittings have had only one test against measurement (Sakano et al., arXiv:1205.3005)."}, "notes": ["The bands, and so the gap, were made self-consistent with spin–orbit coupling, with no atom moved.", "The crystal has an inversion, which with time reversal keeps every level twofold, so no band's spins are split.", "Coordinates of k are in the reciprocal axes of the conventional cell.", "The remaining notes are on the crystal's structure and ground state.", "In our tests on thirteen oxides of pentavalent V, the gap in r²SCAN was from 13% narrower than the measured one to 30% wider, and more often wider."], "caution": "The crystal's structure or ground state is in some doubt; see the notes after the results.", "values": {"r²SCAN_gap_without_the_coupling_eV": 3.2, "r²SCAN_gap_with_the_coupling_eV": 3.2, "valence_top_at": "zone-boundary point k = (1, 0, 0)", "conduction_bottom_at": "near k = (0.53, 0.47, −0.04)", "valence_spin_splitting_meV": 0, "valence_spin_splitting_coefficient_α_eV_Å": 0, "conduction_spin_splitting_meV": 0, "conduction_spin_splitting_coefficient_α_eV_Å": 0}, "structure": {"cell": {"a": 10.114, "b": 3.636, "c": 7.132, "beta": 103.49}, "sites": [["Ca", "2a", 0, 0, 0], ["V", "4i", 0.2363, 0, 0.6712], ["O", "4i", 0.0903, 0, 0.7284], ["O", "4i", 0.246, 0, 0.3964], ["O", "4i", 0.3601, 0, 0.8739]], "relaxed_in": "r²SCAN", "starting_structure": "a calculated one from the Materials Project"}, "ground_state": {"method": "r²SCAN", "program": "dft", "energy_above_hull_meV_per_atom": 0, "magnetic_order": "none"}, "notes_on_the_results": {"notes": ["Without the coupling, neither edge is a threefold level that lies clear of the other bands, so no split-off energy is given.", "The remaining notes are on the crystal's structure and ground state.", "Only estimates put some other structures of this formula higher, so one may still be lower. They rest partly on a stored DFT result in the DFT code's r²SCAN, and partly on a structure that a learned potential relaxed, and DFT didn't."]}, "run_times": {"this_property": ["r²SCAN+SOC single point with band energies (9 atoms, 100 k-points, with a search for the band edges): 1.8 min on 16 vCPUs (Intel Xeon)."]}}